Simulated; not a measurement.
{"formula": "CrI3", "space_group": "C2/m", "property": "relaxed structure and formation energy", "method": {"name": "r²SCAN+U+rVV10 (U = 1 eV on Cr)", "program": "our DFT code", "known_error": "On oxides and halides with a U in our tests, it missed measured formation enthalpies by 0.03 eV per atom and volumes by 2% on average. Its competing phases and elements may have used one too. Put on one zero, their energies agreed within 0.13 meV per atom in nine of ten, but about one magnetic run in fifty ended in another state."}, "notes": ["The values with spin–orbit coupling rest on a further run, with no atom moved and the spins started along c. All the others leave it out. In our tests on six compounds, our DFT code and VASP differed by 0.01 eV per atom on average in the coupling's effect on the formation energy.", "The hull is built from a list of measured and predicted phases of these elements, in the same method. Most of those were relaxed by a learned potential and then loosely by DFT, which in a few left the potential's cell as it was.", "The energies of the metals with a U, and of O₂, F₂ and Cl₂, each have a shift that is fitted to measured formation enthalpies.", "A label such as I1 counts that element's sites, in the structure's order.", "The formation energy is relative to Cr's fitted energy and solid I₂.", "In our tests on five chlorides and bromides, the gap in r²SCAN with a U was up to 1.5 eV too narrow.", "With spin–orbit coupling a gap in r²SCAN+U+rVV10 is usually too narrow, so it needn't be nearer the real one than the gap without.", "r²SCAN+U+rVV10 can choose the wrong magnetic order, or give one to a crystal that really has none."], "caution": "Some of these results are doubtful; see the notes after them.", "values": {"formation_energy_eV_per_atom": -0.567, "energy_above_hull_meV_per_atom": 0, "band_gap_eV": 1.07, "gap_is_direct": false, "least_direct_gap_eV": 1.2, "density_g_per_cm3": 5.2, "volume_Å3_per_atom": 34.51, "magnetic_order": "ferromagnetic", "kind_of_order_is_decided_in_this_method": false, "net_moment_μB_per_formula_unit": 3.0, "formation_energy_with_spin_orbit_eV_per_atom": -0.553, "band_gap_with_spin_orbit_eV": 0.8, "dimensions_of_bonding": 2, "is_polar": false, "nearest_neighbours_Å": {"Cr–I": 2.74}, "neighbours": {"Cr": "6 I at 2.74 Å [CrI₆ octahedron, angles 86 to 93°]", "I1": "2 Cr at 2.74 Å (93° apart)", "I2": "2 Cr at 2.74 Å (94° apart)"}, "shortest_distances_of_other_pairs_Å": {"Cr–Cr": 3.99}, "lowest_mixture_of_other_formulas": [{"formula": "CrI2", "space_group": "C2/m", "share_of_atoms": 0.75, "formation_energy_eV_per_atom": -0.569, "structure_is_from": "the Materials Project"}, {"formula": "I2", "share_of_atoms": 0.25}], "energy_above_that_mixture_meV_per_atom": -140}, "measured": ["Measured on CrI3 (hexagonal): density 5.32 g/cm³.", "Measured on CrI3 (phase not stated): density 5.32 g/cm³ (298 K).", "Measured on CrI3 (phase not stated): formation enthalpy -205 kJ/mol (298 K).", "Measured on CrI3 (phase not stated): formation enthalpy -205 kJ/mol, or -0.531 eV/atom (298 K).", "Measured on CrI3 (phase not stated): formation enthalpy -200 kJ/mol (298 K).", "Measured: optical gap 1.14 eV (single crystal, 300 K, transmittance and reflectance).", "Measured on CrI3 (R-3): saturation moment per atom 0.75 μB (SQUID magnetometry).", "Measured on CrI3 (BiI3 type, R-3): saturation moment per atom 0.775 μB."], "structure": {"cell": {"a": 6.915, "b": 11.972, "c": 7.027, "beta": 108.31}, "sites": [["Cr", "4g", 0, 0.1666, 0], ["I", "4i", 0.2229, 0, 0.2378], ["I", "8j", 0.2498, 0.1756, 0.7657]], "relaxed_in": "r²SCAN+U+rVV10 (U = 1 eV on Cr)", "before_relaxation": {"source": "a calculated one from the Open Quantum Materials Database", "space_group": "C2/m", "cell": {"a": 6.981, "b": 12.08, "c": 7.245, "beta": 108}, "sites": [["Cr", "4g", 0, 0.1666, 0], ["I", "4i", 0.214, 0, 0.2289], ["I", "8j", 0.2487, 0.1788, 0.7739]]}}, "notes_on_the_results": {"notes": ["DFT reaches this structure both by itself and after a learned potential has taken the relaxation's first steps. No distortion of lower symmetry was looked for, except any that an order of spins or orbitals brings, so the crystal may be unstable against one.", "Through its 6 I, Cr shares edges with 3 Cr.", "The strongest bonds, judged by their lengths, form layers, and the shortest contact between those is I–I at 4.14 Å.", "Another structure of this formula, one built by analogy with a form of CrBr₃, in space group R-3, lies 1 meV per atom below the crystal, which counts as a tie, and has nearly the same volume.", "The magnetic order is undecided, since the lowest states are too close to rank with confidence.", "The gap depends on the order: in r²SCAN+U+rVV10 and on the same k-points, another state, with opposed spins and no net moment, has a gap that is 0.21 eV wider.", "Occupations of the d shells' natural orbitals, out of 1 for each spin, with U = 1 eV on Cr: Cr, majority 0.99 × 3, 0.53, 0.52 and minority 0.24 × 2, 0.06 × 3.", "The band gap is indirect, from the zone-boundary point k = (0, 1, 0) to a point near k = (0.21, 1, 0.33). Both edges of the gap belong to the majority spin. The least direct gap within one spin lies at the zone-boundary point k = (0, 1, 0). Here k is in the reciprocal axes of the conventional cell."]}, "run_times": {"relaxation_and_ground_state": ["Our DFT code, r²SCAN+U+rVV10 single point, 11 runs (spin-polarised): from 13 s (8 atoms, 32 k-points, light settings) to 34 s (16 atoms, 16 k-points, light settings) on 4 vCPUs (AMD EPYC), summing to 3.4 min.", "Our DFT code, r²SCAN+U+rVV10 single point, 9 runs (spin-polarised, light settings): from 8 s (16 atoms, 21 k-points) to 27 s (32 atoms, 16 k-points) on 16 vCPUs (AMD EPYC), summing to 1.8 min.", "Our DFT code, r²SCAN+U+rVV10 relaxation, 6 runs (spin-polarised): from 8 s (8 atoms, 3×3×3 k-mesh, 4 steps) to 45 s (8 atoms, 192 k-points, 4 steps) on 16 vCPUs (AMD EPYC), summing to 2.2 min.", "Our DFT code, r²SCAN+U+rVV10 single point with band energies, 3 runs (8 atoms, 192 k-points, spin-polarised): from 20 s (bands at 57 k-points) to 27 s (bands at 84 k-points) on 16 vCPUs (AMD EPYC), summing to 67 s.", "Our DFT code, r²SCAN+U+rVV10 single point with band energies (8 atoms, 3×3×3 k-mesh, bands at 16 k-points, spin-polarised): 18 s on 4 vCPUs (AMD EPYC).", "Our DFT code, r²SCAN+U+rVV10+SOC single point with band energies, 2 runs (8 atoms, 3×3×3 k-mesh): 65 s (bands at 16 k-points) and 6.1 min (with a search for the band edges over many further k-points) on 16 vCPUs (AMD EPYC).", "Together these used 3.5 vCPU-hours."]}}